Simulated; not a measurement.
{"formula": "Zn3BeS4", "space_group": "I-42m", "property": "elastic stiffness", "method": {"name": "r²SCAN, from the stresses under strains of about 1% with the atoms relaxed, at 0 K", "program": "dft", "known_error": "In our tests of r²SCAN on semiconductors and insulators without moments, the bulk modulus was typically 6% from the measured one (167 crystals), and the shear modulus 4%, mostly too high (57)."}, "notes": ["The constants are the independent ones, in Voigt's notation, with x along a and y in the plane of a and b.", "The first three moduli are a polycrystal's, as Hill's means of Reuss's and Voigt's bounds, and they give the sound speeds and the Debye temperature. The hydrostatic bulk modulus is a single crystal's, in the limit of zero pressure. The minimum conductivity is Cahill's estimate of what vibrations alone would carry in the same solid fully disordered, at high temperature, and isn't the crystal's.", "An elastically stable crystal can still have unstable vibrations.", "The remaining notes are on the crystal's structure and ground state.", "The gap in r²SCAN is typically 20 to 30% too narrow, by our tests."], "structure": {"cell": {"a": 5.262, "c": 10.485}, "sites": [["Zn", "2a", 0, 0, 0], ["Zn", "4d", 0, 0.5, 0.25], ["Be", "2b", 0, 0, 0.5], ["S", "8i", 0.2328, 0.2328, 0.3821]], "relaxed_in": "r²SCAN", "starting_structure": "a calculated one from the Alexandria database"}, "values": {"bulk_modulus_GPa": 82.9, "shear_modulus_GPa": 42.2, "young_modulus_GPa": 108, "poisson_ratio": 0.28, "elastically_stable": true, "elastic_constants_GPa": {"C11": 119, "C12": 64.8, "C13": 65.0, "C33": 118, "C44": 56.8, "C66": 57.2}, "density_g_per_cm3": 3.81, "hydrostatic_bulk_modulus_GPa": 82.9, "bulk_modulus_bounds_GPa": [82.9, 82.9], "shear_modulus_bounds_GPa": [39.5, 45.0], "universal_anisotropy_index": 0.7, "bulk_over_shear_modulus": 1.96, "young_moduli_along_x_y_z_GPa": [73.6, 73.6, 72.0], "linear_compressibilities_along_x_y_z_per_TPa": [3.98, 3.98, 4.09], "longitudinal_sound_speed_km_per_s": 6.04, "transverse_sound_speed_km_per_s": 3.33, "mean_sound_speed_km_per_s": 3.71, "debye_temperature_K": 420, "minimum_lattice_thermal_conductivity_W_per_m_K": 1.0}, "ground_state": {"method": "r²SCAN", "program": "dft", "energy_above_hull_meV_per_atom": 12, "magnetic_order": "none"}, "run_times": {"this_property": ["r²SCAN relaxation in a fixed cell for the elastic constants, 2 runs (8 atoms, 147 k-points, 5 steps): 12 to 17 s each on 16 vCPUs (AMD EPYC).", "r²SCAN relaxation in a fixed cell for the elastic constants, 2 runs (8 atoms, 147 k-points, 5 steps): 18 to 24 s each on 4 vCPUs (AMD EPYC).", "Together these used 11 vCPU-minutes."]}}